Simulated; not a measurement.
{"formula": "Nb3PN", "space_group": "Cmcm", "property": "relaxed structure and formation energy", "method": {"name": "r²SCAN", "program": "dft", "known_error": "On compounds other than oxides and halides in our tests, it missed measured formation enthalpies by 0.06 eV per atom and volumes by 1.6% on average. Its competing phases and elements may have used any of our builds. Put on one zero, their energies agreed within 0.13 meV per atom in nine of ten, but about one magnetic run in fifty ended in another state."}, "notes": ["A learned potential took the relaxation's first steps, and DFT finished it. No distortion of lower symmetry was looked for, except any that an order of spins or orbitals brings, so the crystal may be unstable against one.", "The hull is built from a list of measured and predicted phases of these elements, in the same method. Most of those were relaxed by a learned potential and then loosely by DFT, which in a few left the potential's cell as it was.", "In our tests the cohesive energies of 22 transition metals missed by 0.4 eV per atom on average, and a compound carries its elements' errors in proportion.", "The states at the Fermi level are averaged over about 0.1 eV.", "A label such as Nb1 counts that element's sites, in the structure's order.", "The formation energy is relative to bcc Nb, black P (measured enthalpies usually start from red P or else from white P, which lies higher) and N₂ molecules.", "Our list of phases has no other structure of this formula, so none was compared."], "values": {"formation_energy_eV_per_atom": -1.046, "energy_above_hull_meV_per_atom": 48, "cohesive_energy_eV_per_atom": 6.54, "band_gap_eV": 0.0, "states_at_fermi_level_per_eV_per_atom": 0.42, "unenhanced_sommerfeld_coefficient_mJ_per_K2_per_mol_of_atoms": 0.98, "density_g_per_cm3": 7.79, "volume_Å3_per_atom": 13.8, "magnetic_order": "none", "dimensions_of_bonding": 3, "is_polar": false, "nearest_neighbours_Å": {"Nb–N": 2.13, "Nb–P": 2.49}, "neighbours": {"Nb1": "2 N at 2.13 Å (137° apart), 2 P at 2.49 Å and 12 Nb at 3.01 to 3.40 Å", "Nb2": "2 N at 2.24 Å (96° apart), 3 P (2 at 2.55 and 1 at 2.69 Å) and 11 Nb at 3.01 to 3.40 Å", "P": "8 Nb (2 at 2.49, 4 at 2.55 and 2 at 2.69 Å)", "N": "6 Nb (2 at 2.13 and 4 at 2.24 Å)"}, "lowest_mixture_of_other_formulas": [{"formula": "Nb7P4", "space_group": "C2/m", "share_of_atoms": 0.55, "formation_energy_eV_per_atom": -0.972, "structure_is_from": "the Materials Project"}, {"formula": "NbN", "space_group": "P-62m", "share_of_atoms": 0.3, "formation_energy_eV_per_atom": -1.338, "structure_is_by_analogy": true}, {"formula": "Nb2N", "space_group": "P-31m", "share_of_atoms": 0.15, "formation_energy_eV_per_atom": -1.052, "structure_is_from": "the Materials Project"}], "energy_above_that_mixture_meV_per_atom": 48}, "structure": {"cell": {"a": 3.322, "b": 10.471, "c": 7.931}, "sites": [["Nb", "4c", 0, 0.0738, 0.25], ["Nb", "8f", 0, 0.3624, 0.0549], ["P", "4c", 0, 0.7505, 0.25], ["N", "4a", 0, 0, 0]], "relaxed_in": "r²SCAN", "before_relaxation": {"source": "a calculated one from the Open Quantum Materials Database", "space_group": "Cmcm", "cell": {"a": 3.34, "b": 10.505, "c": 7.992}, "sites": [["Nb", "4c", 0, 0.0729, 0.25], ["Nb", "8f", 0, 0.3626, 0.0557], ["P", "4c", 0, 0.7502, 0.25], ["N", "4a", 0, 0, 0]]}}, "notes_on_the_results": {"notes": ["Through its 2 P and 2 N, Nb1 shares edges with 6 Nb, and corners with 12 Nb (Nb–N/P–Nb 84 to 180°). Through its 3 P and 2 N, Nb2 shares edges with 9 Nb, and corners with 13 Nb (Nb–N/P–Nb 93 to 180°).", "The relaxed crystal is itself among the listed phases, one built by analogy.", "No lower state came from starting with parallel spins."]}, "run_times": {"relaxation_and_ground_state": ["The learned potential PET-MAD, first guess at the structure, which DFT may not use (10 atoms): 10 s on 4 vCPUs (AMD EPYC).", "r²SCAN single point, 5 runs (10 atoms): from 10 s (288 k-points, light settings) to 18 s (600 k-points) on 4 vCPUs (AMD EPYC), summing to 75 s.", "r²SCAN relaxation, 2 runs (10 atoms): 11 s (288 k-points, 6 steps) and 11 s (600 k-points, 4 steps) on 16 vCPUs (AMD EPYC).", "r²SCAN single point with band energies (10 atoms, 324 k-points, bands at 286 k-points): 12 s on 16 vCPUs (AMD EPYC).", "Together these used 15 vCPU-minutes."]}}